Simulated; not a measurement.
{"film": "amorphous In–Zn oxide (In:Zn = 1:2)", "defect": "one H in an oxygen vacancy", "method": "Plane-wave PAW DFT in VASP 6.6.1, with the potentials In_d, Ga_d_GW, Zn, O and H, at 450 eV, in a periodic amorphous cell of about 72 metal atoms, made self-consistent at the one k-point (¼, ¼, ¼). Each run begins with a rough one in PBEsol, which in a charged cell gives a BRMIX warning, as it starts from neutral atoms. Every run is a single point at a structure that r²SCAN relaxed in our DFT code, in a cell that a learned potential had quenched. A defect's structure is a minimum from a search about one site. It needn't be the lowest there, nor its charge the stable one. The cell has one defect for about 100 O, and a uniform background cancels any charge. Its O are matched to the perfect film's by the least movement, which also names any vacant site, and a distance from the defect is from the nearest of that site and its H. r²SCAN and LAK are meta-GGAs, and HSE06 is a screened hybrid. A shift is a core electron's binding energy, as XPS sees it, less its element's mean in the perfect cell. An initial-state shift has no hole, and is that of the depth of r²SCAN's 1s level, for the metals too. A shift with the hole comes from the cost in total energy of taking an electron from one atom's O 1s, In 3d, Ga 2p or Zn 2p shell and out of the cell, while the valence electrons relax, without spin, and the atoms and the other core electrons are held. That cost less the 1s level's depth is set against its mean over eight O, or two atoms of that metal, drawn at random from the perfect cell, and the difference is added to the initial-state shift. A defect's cell is aligned with the perfect one on the levels of the half of the atoms that lie furthest from the defect. The atoms described are any hydroxyl's O, the nearest metal to any H on metal and, where electrons are trapped, the nearby metal or pair of metals whose spheres gain most s electrons in r²SCAN. Beside an H, those must also match the metals that hold the electrons in our DFT code. If that leaves no O or no metal, the most changed one is added, which is that within 4 Å whose 1s level the defect moves most, up or down. In, Ga and Zn count as bonded to O within 2.65, 2.35 and 2.5 Å, and to H within 2.45, 2.2 and 2.25, and H to O within 1.3.", "film's_making": "The film is modelled by 7 cubic, periodic and stoichiometric cells of 156 atoms, with no surface and no hydrogen of their own. A learned potential cooled each from a melt, at 10 K/ps from 1,900 to 700 K, at no pressure. 1 more of this film's cells was dropped for beginning to crystallise. r²SCAN relaxed the cells to zero pressure, though a cube keeps a shear stress of about 1 GPa, and aged them: it put a vacancy (neutral, and +2) or a proton at each O, or a hydride beside each metal atom, relaxed, undid that and relaxed again, and kept any form that was over 0.04 eV lower with no O–O or metal–metal bond. A wider search can still find lower ones. A sputtered or ALD film isn't made so, and its structure may differ.", "known_errors": "An initial-state shift can have the wrong sign beside a defect: in our first 450 or so defects, r²SCAN's hole added 0.4 to 1.0 eV at a hydroxyl, and took 0.3 to 1.0 eV from a metal with trapped electrons, 0.2 ± 0.1 from a hydride's metal and 0.1 ± 0.2 from an O beside a vacancy. Beside a charged defect that was alone, with no free carriers, the shifts would be roughly 0.2 eV higher for each positive charge and lower for each negative one, which can be 100% of them, and that isn't added. The few drawn atoms leave the zero of the shifts with a hole unsure by about 0.04 eV, or 8% of a shift of 0.5 eV. In five defects' cells, a cutoff of 600 eV or four k-points moved r²SCAN's shifts by at most 0.01 eV, or 2% of their mean size. Between gases, such shifts were within about 5% of those of PySCF with all electrons, though each metal had only two or three gases. No larger cell was tried, and no second code has repeated a film.", "lab_check": "Against hydroxyls' measured O 1s shifts in eight crystalline hydroxides and oxyhydroxides, r²SCAN's were 14% (0.16 eV) off on average, mostly too small, which passes our bar of 25%. LAK's and HSE06's were 12% off. In amorphous InGaZnO₄, ZnGa₂O₄ and ZnAl₂O₄, seven separations of O 1s from a metal's line, less the same in that metal's own oxide, were 92% (0.23 eV) off in r²SCAN, which misses that bar, though the sources themselves scatter by 0.1 to 0.3 eV. The shifts of metal–metal bonds in GaSe and InSe had the right sign and were 33% too small, but are too few for a test. No shift at a vacancy or a hydride was checked.", "series": "XPS shifts: single H atoms in oxygen vacancies in amorphous In–Zn oxide (In:Zn = 1:2)", "cell": {"name": "cell 7, site 140", "atoms_with_no_defect": "In24 Zn48 O84", "side_Å": 12.44, "film's_density_g/cm³": 6.17}, "charge": "−1", "hydrogen_is": "H on metal", "metals_about_the_vacant_site_in_the_perfect_film": "InZn3", "atoms_within_4_Å_of_the_defect_or_described_below,_by_their_numbers_in_this_cell,_xyz_in_Å": "the vacant site: -1.36 0.21 0.22; H 155: 0.00 0.00 0.00; Zn 59: 0.71 0.54 1.33; Zn 66: 0.71 -1.32 -0.83; Zn 44: -1.94 0.17 -1.60; Zn 60: -3.40 -0.13 0.28; In 20: -1.77 2.41 0.64; O 74: -0.78 1.33 2.36; In 2: 1.27 1.74 -1.39; O 99: -0.77 -1.39 -2.09; O 109: 2.24 1.51 0.50; O 77: 1.75 -0.25 -2.21; O 124: 0.91 -2.62 0.57; O 129: -3.64 1.61 1.20; O 104: -0.72 1.64 -2.28; O 132: 0.09 3.05 -0.16; O 144: 1.64 -0.52 2.63; Zn 55: -1.69 0.02 3.40; O 101: -2.05 -1.73 2.71; In 6: -0.90 -3.11 1.53; O 75: -4.55 -1.55 0.89; O 82: -2.69 3.51 -0.84; Zn 58: 0.47 -0.96 -3.59; O 112: -3.31 -0.64 -2.91; O 92: 3.72 -1.19 -0.09; In 9: 2.90 -2.03 1.65", "about_this_form": ["In r²SCAN this form's highest filled level lies over the conduction edge or within 0.3 eV of it, so in a larger cell the band may take its electrons.", "The perfect film here is a lower form of the cell, to which the search for this defect led, though the drawn atoms are the first form's.", "Its H is bonded as at charge +1, and metals nearby trap the two further electrons. Except in Ga-rich films with no In, such forms nearly always lie over their site's form at +1 in HSE06, even with the Fermi level at the conduction edge."], "atoms": [{"line": "O 1s of atom 92", "is": "the most changed O within 4 Å", "neighbours_(and_how_many_O_each_metal_has)": "In at 2.10 Å (6 O), In at 2.16 Å (5 O), In at 2.17 Å (6 O)", "from_the_defect_Å": 3.9, "in_the_perfect_film": "Zn at 2.15 Å (5 O), In at 2.23 Å (6 O), In at 2.28 Å (6 O), In at 2.37 Å (6 O), In at 2.58 Å (6 O)", "moved_from_there_Å": 0.68, "initial-state_shift_in_r²SCAN_eV": -0.5, "of_which_the_change_from_the_perfect_film_eV": -0.41, "shift_with_the_hole_eV": {"r²SCAN": -0.55, "LAK": -0.53, "HSE06": -0.54}}, {"line": "Zn 2p of atom 59", "is": "the nearest metal to an H on metal", "neighbours": "O at 1.92, 1.98 and 2.00 Å; H at 1.60 Å; nearest metal Zn at 2.69 Å", "from_the_defect_Å": 1.6, "in_the_perfect_film": "O at 1.97, 1.98, 1.99 and 2.05 Å; nearest metal Zn at 2.81 Å", "moved_from_there_Å": 0.4, "initial-state_shift_in_r²SCAN_eV": 0.57, "of_which_the_change_from_the_perfect_film_eV": 0.24, "shift_with_the_hole_eV": {"r²SCAN": 0.22, "LAK": 0.18, "HSE06": 0.18}}, {"line": "Zn 2p of atom 60", "is": "a metal with a share of the trapped electrons", "neighbours": "O at 1.92 and 1.98 Å; nearest metal Zn at 2.40 Å", "from_the_defect_Å": 2.07, "in_the_perfect_film": "O at 1.87, 1.95 and 1.96 Å; nearest metal Zn at 2.92 Å", "moved_from_there_Å": 0.64, "s_electrons_gained_in_r²SCAN": 0.11, "initial-state_shift_in_r²SCAN_eV": 0.69, "of_which_the_change_from_the_perfect_film_eV": 0.02, "shift_with_the_hole_eV": {"r²SCAN": -0.05, "LAK": -0.1, "HSE06": -0.14}}, {"line": "Zn 2p of atom 44", "is": "a metal with a share of the trapped electrons", "neighbours": "O at 2.01, 2.03 and 2.06 Å; nearest metal Zn at 2.40 Å", "from_the_defect_Å": 1.91, "in_the_perfect_film": "O at 1.96, 1.96, 1.98 and 1.99 Å; nearest metal In at 3.03 Å", "moved_from_there_Å": 0.41, "s_electrons_gained_in_r²SCAN": 0.08, "initial-state_shift_in_r²SCAN_eV": 0.33, "of_which_the_change_from_the_perfect_film_eV": 0.47, "shift_with_the_hole_eV": {"r²SCAN": -0.4, "LAK": -0.46, "HSE06": -0.53}}], "other_atoms_within_4_Å": {"columns": "the atom (and its neighbours), its distance from the defect in Å, its initial-state shift in r²SCAN, and the change in that from the perfect film, in eV", "rows": ["Zn 66 (3 O and 1 H, was 5 O) 1.71 0.71 0.17", "In 20 (5 O, was 6 O) 2.28 -0.19 0.04", "O 74 (In2Zn2) 2.48 0.52 0.32", "In 2 (5 O) 2.56 0.03 -0.05", "O 99 (InZn3) 2.63 -0.22 0.15", "O 109 (InZn3) 2.75 -0.18 -0.25", "O 77 (In2Zn2) 2.83 0.34 0.18", "O 124 (In2Zn2) 2.83 0.77 0.15", "O 129 (InZn3) 2.85 -0.09 -0.09", "O 104 (In2Zn2) 2.90 -0.10 -0.32", "O 132 (In3Zn, was In2Zn2) 3.05 -0.75 -0.25", "O 144 (In2Zn2) 3.14 0.11 0.04", "Zn 55 (3 O) 3.20 0.97 0.02", "O 101 (InZn3) 3.23 0.51 -0.16", "In 6 (5 O) 3.58 0.51 -0.11", "O 75 (InZn3) 3.70 0.01 -0.15", "O 82 (In2Zn) 3.71 -0.90 -0.27", "Zn 58 (4 O) 3.75 0.02 0.16", "O 112 (InZn3) 3.78 -0.30 -0.36", "In 9 (6 O) 3.91 0.19 -0.17"]}, "initial-state_shifts_in_r²SCAN_of_the_cell's_83_O": {"mean_change_from_the_perfect_film_of_the_14_within_4_Å_eV": -0.1, "greatest_eV": {"here": 0.77, "at_the_same_sites_in_the_perfect_film": 0.66}, "number_over_+0.8_eV": {"here": 0, "at_the_same_sites_in_the_perfect_film": 0}}, "rough_addition_to_the_shifts_beside_the_defect_if_it_were_alone,_with_no_background_or_free_carriers,_as_a_point_charge_in_the_film's_calculated_static_permittivity_eV": -0.19, "mean_seconds_for_one_hole_on_16_vCPUs,_with_the_last_two_starting_from_r²SCAN's_orbitals": {"the start in PBEsol": 178, "r²SCAN": 285, "LAK": 306, "HSE06": 1658}, "run_times": ["r²SCAN ground state, with core levels and field gradients, in VASP, 2 runs (156 atoms): 479 to 527 s each on 16 vCPUs (AMD EPYC).", "single points with a core hole in r²SCAN, then LAK, then HSE06, in VASP, 4 runs (156 atoms): 2,026 to 2,809 s each on 16 vCPUs (AMD EPYC, Intel Xeon).", "LAK ground state, with core levels and field gradients, in VASP (156 atoms): 463 s on 16 vCPUs (AMD EPYC).", "HSE06 ground state, with core levels and field gradients, in VASP (156 atoms): 3,222 s on 16 vCPUs (AMD EPYC)."]}